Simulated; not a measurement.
{"series": "Responses to fields and strains: Hf0.5Zr0.5O2 with 1 X on cation sites and 1 anion vacancy, in a cell of 32 formula units, as a (001) film at +3% strain", "what_changes": "the element X", "about": "These values are gathered from the members' own records, and the series may have further members that aren't given here. A pair of members is compared in the methods that have both. The methods disagree on it if two put it in opposite orders, each by more than any stated margin, and it's otherwise too close to tell if one is within that margin. Signs are counted likewise. A percentage is null where the mean size is within the margin. Agreement between methods doesn't show that they're right.", "quantities": [{"quantity": "the polar phase's static permittivity normal to the film", "methods_and_checks": ["DFT, for one domain at 0 K, from structures that the learned potential PET-MAD proposed. Each functional has its own relaxations. Against measurements, the static permittivity of stress-free cells in r²SCAN+rVV10 had errors of −31 to +145% (8 values) in HfO2 and its alloys and −11 to +27% (6 values) in ZrO2 and its alloys."], "members": [{"member": "Sr", "r²SCAN+rVV10": 29.3, "PBEsol": 30.7, "LDA": 27.2}, {"member": "Mg", "r²SCAN+rVV10": 28.0, "PBEsol": 29.1, "LDA": 26.3}, {"member": "Ca", "r²SCAN+rVV10": 28.7, "PBEsol": 29.9, "LDA": 26.7}, {"member": "Ba", "r²SCAN+rVV10": 30.3, "PBEsol": 31.8, "LDA": 27.5}], "agreement": {"margin": 0.3, "all methods": {"on_each_member's_sign": {"agree": 4, "disagree": 0}, "on_each_pair's_order": {"agree": 5, "disagree": 0, "too_close_to_tell": 1}}, "PBEsol against r²SCAN+rVV10": {"on_each_member's_sign": {"agree": 4, "disagree": 0}, "on_each_pair's_order": {"agree": 6, "disagree": 0}, "mean_difference": 1.3, "mean_absolute_difference_as_percent_of_the_mean_size": 4.5, "mean_absolute_difference_in_changes_between_members_as_percent_of_their_mean_size": 18.7}, "LDA against r²SCAN+rVV10": {"on_each_member's_sign": {"agree": 4, "disagree": 0}, "on_each_pair's_order": {"agree": 5, "disagree": 0, "too_close_to_tell": 1}, "mean_difference": -2.15, "mean_absolute_difference_as_percent_of_the_mean_size": 7.4, "mean_absolute_difference_in_changes_between_members_as_percent_of_their_mean_size": 45.3}}}, {"quantity": "the polar phase's e33, in C/m²", "methods_and_checks": ["DFT, for one domain at 0 K, from structures that the learned potential PET-MAD proposed. Each functional has its own relaxations. Signs are for an axis along the polarisation, as counted from the fluorite structure. This quantity wasn't checked against measurements in HfO2 or ZrO2."], "members": [{"member": "Sr", "r²SCAN+rVV10": -2.65, "PBEsol": -2.6, "LDA": -2.42}, {"member": "Mg", "r²SCAN+rVV10": -2.36, "PBEsol": -2.32, "LDA": -2.29}, {"member": "Ca", "r²SCAN+rVV10": -2.45, "PBEsol": -2.39, "LDA": -2.32}, {"member": "Ba", "r²SCAN+rVV10": -2.91, "PBEsol": -2.91, "LDA": -2.46}], "agreement": {"margin": 0.015, "all methods": {"on_each_member's_sign": {"agree": 4, "disagree": 0}, "on_each_pair's_order": {"agree": 6, "disagree": 0}}, "PBEsol against r²SCAN+rVV10": {"on_each_member's_sign": {"agree": 4, "disagree": 0}, "on_each_pair's_order": {"agree": 6, "disagree": 0}, "mean_difference": 0.0375, "mean_absolute_difference_as_percent_of_the_mean_size": 1.4, "mean_absolute_difference_in_changes_between_members_as_percent_of_their_mean_size": 10.3}, "LDA against r²SCAN+rVV10": {"on_each_member's_sign": {"agree": 4, "disagree": 0}, "on_each_pair's_order": {"agree": 6, "disagree": 0}, "mean_difference": 0.22, "mean_absolute_difference_as_percent_of_the_mean_size": 8.5, "mean_absolute_difference_in_changes_between_members_as_percent_of_their_mean_size": 67.0}}}, {"quantity": "the polar phase's d33 with its plane clamped, in pm/V", "methods_and_checks": ["DFT, for one domain at 0 K, from structures that the learned potential PET-MAD proposed. Each functional has its own relaxations. Signs are for an axis along the polarisation, as counted from the fluorite structure. This quantity wasn't checked against measurements in HfO2 or ZrO2."], "members": [{"member": "Sr", "note": "Its own record lists a doubt. The polar phase's softest strain has a modulus of 37 GPa in r²SCAN+rVV10, 33 GPa in PBEsol and 56 GPa in LDA, so the constants d that involve it are uncertain.", "r²SCAN+rVV10": -8.98, "PBEsol": -9.39, "LDA": -7.64}, {"member": "Mg", "r²SCAN+rVV10": -7.22, "PBEsol": -7.47, "LDA": -6.94}, {"member": "Ca", "r²SCAN+rVV10": -7.76, "PBEsol": -7.95, "LDA": -7.11}, {"member": "Ba", "note": "Its own record lists a doubt. The polar phase's softest strain has a modulus of 33 GPa in r²SCAN+rVV10, 28 GPa in PBEsol and 56 GPa in LDA, so the constants d that involve it are uncertain.", "r²SCAN+rVV10": -10.42, "PBEsol": -11.39, "LDA": -7.88}], "agreement": {"margin": 0.05, "all methods": {"on_each_member's_sign": {"agree": 4, "disagree": 0}, "on_each_pair's_order": {"agree": 6, "disagree": 0}}, "PBEsol against r²SCAN+rVV10": {"on_each_member's_sign": {"agree": 4, "disagree": 0}, "on_each_pair's_order": {"agree": 6, "disagree": 0}, "mean_difference": -0.455, "mean_absolute_difference_as_percent_of_the_mean_size": 5.3, "mean_absolute_difference_in_changes_between_members_as_percent_of_their_mean_size": 23.1}, "LDA against r²SCAN+rVV10": {"on_each_member's_sign": {"agree": 4, "disagree": 0}, "on_each_pair's_order": {"agree": 6, "disagree": 0}, "mean_difference": 1.2, "mean_absolute_difference_as_percent_of_the_mean_size": 14.0, "mean_absolute_difference_in_changes_between_members_as_percent_of_their_mean_size": 69.0}}}, {"quantity": "the monoclinic phase's static permittivity normal to the film, with its long axis (when stress-free) in the film's plane and its twofold axis in the film's plane", "methods_and_checks": ["DFT, for one domain at 0 K, from structures that the learned potential PET-MAD proposed. Each functional has its own relaxations. Against measurements, the static permittivity of stress-free cells in r²SCAN+rVV10 had errors of −31 to +145% (8 values) in HfO2 and its alloys and −11 to +27% (6 values) in ZrO2 and its alloys."], "members": [{"member": "Sr", "r²SCAN+rVV10": 20.9, "r²SCAN": 21.3, "PBEsol": 21.9, "LDA": 20.7}, {"member": "Mg", "r²SCAN+rVV10": 20.4, "r²SCAN": 20.8, "PBEsol": 21.5, "LDA": 20.4}, {"member": "Ca", "r²SCAN+rVV10": 20.5, "r²SCAN": 20.9, "PBEsol": 21.5, "LDA": 20.4}, {"member": "Ba", "r²SCAN+rVV10": 20.9, "r²SCAN": 21.4, "PBEsol": 22.0, "LDA": 20.9}], "agreement": {"margin": 0.2, "all methods": {"on_each_member's_sign": {"agree": 4, "disagree": 0}, "on_each_pair's_order": {"agree": 4, "disagree": 0, "too_close_to_tell": 2}}, "r²SCAN against r²SCAN+rVV10": {"on_each_member's_sign": {"agree": 4, "disagree": 0}, "on_each_pair's_order": {"agree": 4, "disagree": 0, "too_close_to_tell": 2}, "mean_difference": 0.425, "mean_absolute_difference_as_percent_of_the_mean_size": 2.1, "mean_absolute_difference_in_changes_between_members_as_percent_of_their_mean_size": 15.8}, "PBEsol against r²SCAN+rVV10": {"on_each_member's_sign": {"agree": 4, "disagree": 0}, "on_each_pair's_order": {"agree": 4, "disagree": 0, "too_close_to_tell": 2}, "mean_difference": 1.05, "mean_absolute_difference_as_percent_of_the_mean_size": 5.1, "mean_absolute_difference_in_changes_between_members_as_percent_of_their_mean_size": 21.1}, "LDA against r²SCAN+rVV10": {"on_each_member's_sign": {"agree": 4, "disagree": 0}, "on_each_pair's_order": {"agree": 4, "disagree": 0, "too_close_to_tell": 2}, "mean_difference": -0.075, "mean_absolute_difference_as_percent_of_the_mean_size": 0.4, "mean_absolute_difference_in_changes_between_members_as_percent_of_their_mean_size": 36.8}}}]}